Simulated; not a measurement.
{"formula": "Y4IrCl5", "space_group": "C2/m", "property": "orbital make-up of the electronic states", "method": {"name": "r²SCAN+rVV10, with Löwdin's projections of the states", "program": "our DFT code", "known_error": "In our tests on 61 crystals, our DFT code and VASP agreed within 0.05 eV on a centre and 1 point on a share nine times in ten, but another choice of orbitals often changes a share by 10 to 60% of itself, and typically moves a centre by 0.1 eV, or by 0.3 for an early metal's d and 0.7 for a metal's p."}, "notes": ["Our DFT code projects the states on free atoms' orbitals, made orthogonal by Löwdin's method, and our own script averages over energy, so counts and shares are approximate.", "A shell's centre is the mean energy of the middle 80% of its filled states, over all its element's atoms, and its marks are the means around their 10% and 90% points. Its count includes its share of the bonds, so a formally empty shell has one too.", "Energies are from the Fermi level, and states are counted down to −12 eV, or −17 for Y 4d and Cl 3p. A shell may have gaps between its marks, so its centre is a mean and needn't be a level. Weight in a distant band can pull a mark far out, and the centre too.", "Densities of states are of both spins, and are converged to about 5%, except beside narrow peaks and in dips. Those at the Fermi level are averaged over about 0.1 eV, so beside a steep edge they take in its tail.", "The rest of the states lies in shells that aren't named, such as most elements' outer s, or in no orbital, as between the atoms. Most metals' empty p shells aren't projected on, so their neighbours' counts and shares take in part of that weight.", "The d shell of Y is wide enough to take in part of the neighbours' states, so its weight in the filled states and at the Fermi level can be too high.", "These states are calculated without spin–orbit coupling, which would split Ir 5d.", "The remaining notes are on the crystal's structure and ground state.", "Without a U, r²SCAN+rVV10 can turn an insulating oxide or halide with moments into a metal.", "r²SCAN+rVV10 can give a metal moments that are too large, or that the real one lacks, and can choose the wrong order."], "caution": "The crystal's structure or ground state is in some doubt; see the notes after the results.", "structure": {"cell": {"a": 17.751, "b": 3.892, "c": 8.165, "beta": 105.6}, "sites": [["Y", "4i", 0.1557, 0, 0.0921], ["Y", "4i", 0.4961, 0, 0.7695], ["Ir", "2a", 0, 0, 0], ["Cl", "2c", 0, 0, 0.5], ["Cl", "4i", 0.3245, 0, 0.1442], ["Cl", "4i", 0.3242, 0, 0.664]], "relaxed_in": "r²SCAN+rVV10", "starting_structure": "a calculated one from the Alexandria database"}, "values": {"filled_shells": {"Y 4d": {"electrons_per_atom": 1.8, "centre_eV": -3.14, "lower_mark_eV": -6.8, "upper_mark_eV": -0.3}, "Ir 5d": {"electrons_per_atom": 7.9, "centre_eV": -3.1, "lower_mark_eV": -3.6, "upper_mark_eV": -2.6}, "Cl 3p": {"electrons_per_atom": 5.4, "centre_eV": -6.33, "lower_mark_eV": -7.2, "upper_mark_eV": -5.6}}, "states_at_the_fermi_level_per_eV_per_atom": 0.35, "mean_states_per_eV_per_atom_in_ranges_from_the_fermi_level": {"−1.5 to 0 eV": 0.27, "−0.3 to 0 eV": 0.41, "0 to 0.3 eV": 0.39, "0 to 1.5 eV": 0.32}, "shares_at_the_fermi_level_percent": {"Y 4d": 74, "Cl 3p": 5, "Ir 5d": 3, "the rest": 19}, "states_at_the_fermi_level_per_eV_per_atom_of_its_element": {"Y 4d": 0.65, "Ir 5d": 0.091, "Cl 3p": 0.035}}, "ground_state": {"method": "r²SCAN+rVV10", "program": "our DFT code", "energy_above_hull_meV_per_atom": 33, "magnetic_order": "ferromagnetic", "kind_of_order_is_decided_in_this_method": false}, "notes_on_the_results": {"notes": ["Within 1.5 eV of the Fermi level the density of states, per eV and atom and averaged over about 0.1 eV, is highest (0.56) at −0.45 eV. It stays above half of that from −0.72 to +0.68 eV. Unaveraged, it is under 0.002, as in a gap or a very light band, from about −1.97 to −1.37 eV.", "The remaining notes are on the crystal's structure and ground state.", "The magnetic order is undecided, since the lowest states are too close to rank with confidence."]}, "run_times": {"this_property": ["Our DFT code, r²SCAN+rVV10 single point with density of states, 2 runs (10 atoms, 2,601-point k-mesh for the density of states, spin-polarised): 4.4 min (405 k-points) and 7.3 min (1,372 k-points) on 16 vCPUs (Intel Xeon)."]}}